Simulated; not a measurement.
{"formula": "CoNiAl2", "space_group": "P4/mmm", "property": "orbital make-up of the electronic states", "method": {"name": "r²SCAN, with Löwdin's projections of the states", "program": "our DFT code", "known_error": "In our tests on 61 crystals, our DFT code and VASP agreed within 0.05 eV on a centre and 1 point on a share nine times in ten, but another choice of orbitals often changes a share by 10 to 60% of itself, and typically moves a centre by 0.1 eV, or by 0.3 for an early metal's d and 0.7 for a metal's p."}, "notes": ["Our DFT code projects the states on free atoms' orbitals, made orthogonal by Löwdin's method, and our own script averages over energy, so counts and shares are approximate.", "A shell's centre is the mean energy of the middle 80% of its filled states, over all its element's atoms, and its marks are the means around their 10% and 90% points. Its count includes its share of the bonds, so a formally empty shell has one too.", "Energies are from the Fermi level, and states are counted down to −12 eV, or −17 for Al 3p. A shell may have gaps between its marks, so its centre is a mean and needn't be a level. Weight in a distant band can pull a mark far out, and the centre too.", "Densities of states are of both spins, and are converged to about 5%, except beside narrow peaks and in dips. Those at the Fermi level are averaged over about 0.1 eV, so beside a steep edge they take in its tail.", "The rest of the states lies in shells that aren't named, such as most elements' outer s, or in no orbital, as between the atoms. Most metals' empty p shells aren't projected on, so their neighbours' counts and shares take in part of that weight.", "The remaining notes are on the crystal's structure and ground state.", "r²SCAN can give a metal moments that are too large, or that the real one lacks, and can choose the wrong order."], "structure": {"cell": {"a": 4.012, "c": 2.896}, "sites": [["Co", "1a", 0, 0, 0], ["Ni", "1c", 0.5, 0.5, 0], ["Al", "2e", 0, 0.5, 0.5]], "relaxed_in": "r²SCAN", "starting_structure": "a calculated one from the Alexandria database"}, "values": {"filled_shells": {"Co 3d": {"electrons_per_atom": 8.0, "centre_eV": -2.12, "lower_mark_eV": -4.1, "upper_mark_eV": -0.9}, "Ni 3d": {"electrons_per_atom": 8.9, "centre_eV": -2.52, "lower_mark_eV": -4.2, "upper_mark_eV": -1.3}, "Al 3p": {"electrons_per_atom": 2.4, "centre_eV": -4.46, "lower_mark_eV": -8.4, "upper_mark_eV": -1.3}}, "states_at_the_fermi_level_per_eV_per_atom": 0.25, "mean_states_per_eV_per_atom_in_ranges_from_the_fermi_level": {"−1.5 to 0 eV": 0.67, "−0.3 to 0 eV": 0.29, "0 to 0.3 eV": 0.24, "0 to 1.5 eV": 0.34}, "shares_at_the_fermi_level_percent": {"Co 3d": 31, "Al 3p": 31, "Ni 3d": 23, "the rest": 15}, "states_at_the_fermi_level_per_eV_per_atom_of_its_element": {"Co 3d": 0.31, "Ni 3d": 0.24, "Al 3p": 0.16}}, "ground_state": {"method": "r²SCAN", "program": "our DFT code", "energy_above_hull_meV_per_atom": 0, "magnetic_order": "ferromagnetic"}, "notes_on_the_results": {"notes": ["Within 1.5 eV of the Fermi level the density of states, per eV and atom and averaged over about 0.1 eV, is highest (1.35) at the lower end of that range. Within 1.5 eV of the Fermi level it is lowest (0.22) at +0.30 eV."]}, "run_times": {"this_property": ["Our DFT code, r²SCAN single point with density of states (4 atoms, 972 k-points, 5,888-point k-mesh for the density of states, spin-polarised): 37 s on 4 vCPUs (AMD EPYC)."]}}